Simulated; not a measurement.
{"formula": "Ba2Zn3InAl4", "space_group": "P-4m2", "property": "Bader charges", "method": {"name": "r²SCAN, with Bader's analysis of the density", "program": "our DFT code", "known_error": "In our tests on over 100 crystals, our DFT code's and VASP's mean charges of an element differed by 0.01 e in the median, and by about 0.3 e at most, in perchlorates, where our DFT code's match a calculation with all the electrons."}, "notes": ["Sites are numbered by element in the order of the structure's list, and are given only where an element's atoms differ by 0.05 e or more.", "A Bader charge is not an oxidation state: in a salt it's usually smaller, and in an alloy it also counts how the atoms share the space.", "Our own script averages the atoms' charges, and gives any maximum of the density on a bond between two like atoms of a non-metal or metalloid to those atoms.", "Electrons between the atoms, as in an electride, count as an atom's unless the density has a maximum there."], "values": {"mean_charges_e": {"Ba": 1.16, "Zn": -0.9, "In": -0.81, "Al": 0.3}, "charges_of_unlike_sites_e": {"Zn1": -0.54, "Zn2": -1.09, "Al1": 0.36, "Al2": 0.37, "Al3": 0.23}, "mean_basin_volumes_Å3": {"Ba": 26.7, "Zn": 24.2, "In": 29.2, "Al": 19.5}}, "structure": {"cell": {"a": 4.531, "c": 11.356}, "sites": [["Ba", "2g", 0, 0.5, 0.2547], ["Zn", "1a", 0, 0, 0], ["Zn", "2g", 0, 0.5, 0.6258], ["In", "1b", 0.5, 0.5, 0], ["Al", "1c", 0.5, 0.5, 0.5], ["Al", "1d", 0, 0, 0.5], ["Al", "2g", 0, 0.5, 0.8607]], "relaxed_in": "r²SCAN", "starting_structure": "a calculated one from the Alexandria database"}, "ground_state": {"method": "r²SCAN", "program": "our DFT code", "energy_above_hull_meV_per_atom": 46, "magnetic_order": "none"}, "run_times": {"this_property": ["Our DFT code, r²SCAN single point with Bader charges (10 atoms, 384 k-points): 29 s on 4 vCPUs (AMD EPYC)."]}}